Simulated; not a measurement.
{"formula": "Cs2Pt(IO3)6", "space_group": "R-3", "property": "elastic stiffness", "method": {"name": "r²SCAN, from the stresses under strains of about 1% with the atoms relaxed, at 0 K", "program": "dft", "known_error": "In our tests of r²SCAN on semiconductors and insulators without moments, the bulk modulus was typically 6% from the measured one (167 crystals), and the shear modulus 4%, mostly too high (57)."}, "notes": ["The constants are the independent ones, in Voigt's notation, with x along a and y in the plane of a and b.", "The first three moduli are a polycrystal's, as Hill's means of Reuss's and Voigt's bounds, and they give the sound speeds and the Debye temperature. The hydrostatic bulk modulus is a single crystal's, in the limit of zero pressure. The minimum conductivity is Cahill's estimate of what vibrations alone would carry in the same solid fully disordered, at high temperature, and isn't the crystal's.", "An elastically stable crystal can still have unstable vibrations.", "The values leave out spin–orbit coupling.", "The remaining notes are on the crystal's structure and ground state.", "In our tests on compounds of Rh, Ir, Pd, Pt or Au with oxygen or a halogen, the gap in r²SCAN was typically 30 to 50% narrower than HSE06's, which may itself be too wide.", "With spin–orbit coupling a gap in r²SCAN is usually too narrow, so it needn't be nearer the real one than the gap without."], "values": {"bulk_modulus_GPa": 26.6, "shear_modulus_GPa": 18.4, "young_modulus_GPa": 44.8, "poisson_ratio": 0.22, "elastically_stable": true, "elastic_constants_GPa": {"C11": 58.0, "C12": 21.4, "C13": 9.7, "C33": 46.0, "C44": 18.2, "C14": -4.4, "C15": 1.2}, "density_g_per_cm3": 5.43, "hydrostatic_bulk_modulus_GPa": 26.1, "bulk_modulus_bounds_GPa": [26.1, 27.1], "shear_modulus_bounds_GPa": [17.8, 19.0], "universal_anisotropy_index": 0.39, "bulk_over_shear_modulus": 1.44, "young_moduli_along_x_y_z_GPa": [47.1, 47.1, 43.6], "linear_compressibilities_along_x_y_z_per_TPa": [10.5, 10.5, 17.3], "longitudinal_sound_speed_km_per_s": 3.07, "transverse_sound_speed_km_per_s": 1.84, "mean_sound_speed_km_per_s": 2.04, "debye_temperature_K": 235, "minimum_lattice_thermal_conductivity_W_per_m_K": 0.57}, "structure": {"cell": {"a": 11.678, "c": 11.729}, "sites": [["Cs", "6c", 0, 0, 0.3377], ["Pt", "3a", 0, 0, 0], ["I", "18f", 0.0278, 0.417, 0.7726], ["O", "18f", 0.0386, 0.5703, 0.3625], ["O", "18f", 0.0556, 0.5306, 0.1301], ["O", "18f", 0.0766, 0.9205, 0.1049]], "relaxed_in": "r²SCAN", "starting_structure": "a calculated one from the Materials Cloud three-dimensional crystals database, as copied in the data set Massive Atomic Diversity"}, "ground_state": {"method": "r²SCAN", "program": "dft", "energy_above_hull_meV_per_atom": 0, "magnetic_order": "none"}, "run_times": {"this_property": ["r²SCAN relaxation in a fixed cell for the elastic constants, 5 runs (27 atoms, 54 k-points): from 12 s (4 steps) to 65 s (8 steps) on 16 vCPUs (AMD EPYC), summing to 3.9 min."]}}